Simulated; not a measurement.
{"material": "amorphous Si₀.₆Al₀.₄O₀.₇₂N₀.₇₂ on GaN", "family": "amorphous insulators on GaN and silicon carbide", "design": {"channel": "GaN", "host": "Si", "guest": "Al", "share": 0.4, "nitrogen": 0.5}, "what": "one cell of amorphous Si₀.₆Al₀.₄O₀.₇₂N₀.₇₂", "formula": "Al20N36O36Si30", "method": "Quenched from the melt with the learned potential PET-MAD, which also gave the vibrations, and relaxed with its cell in r²SCAN (our DFT code). The gap with vibrations is from one snapshot, so its difference from the gap at rest is noisy. A gap is at Γ. It passes over one filled level for every 20 anions, and up to as many empty ones that are spread over fewer than ten atoms. The optical permittivity is from r²SCAN in VASP.", "check_against_measurements": {"summary": "Barriers for holes were compared with 18 photoemission values from three groups, mostly of simple oxides on GaN. A change of insulator within one group's values was 0.63 eV off, against 1.03 eV for predicting no change, but among the metal oxides alone it was hardly better than predicting no change. Barriers for electrons failed the same check (1.6 eV off, no better than no change), and oxynitrides, the interface's own dipole and the other properties are unchecked.", "properties": {"barrier for holes": {"bar": "missed, with an error in a change of 0.63 eV, where 0.5 was allowed and predicting no change gives 1.03", "least_change_taken_as_resolved": "0.65 eV"}}, "failed": {"barrier for electrons": "an error in a change of 1.63 eV, against a bar of 0.50 and 1.60 for predicting no change"}}, "known_limit": "Against 12 measured cases on GaN and SiC, ten of this method's conduction edges were within about 0.8 eV, as often high as low. MgO's was about 3 eV too low, and that of an oxide of Al and Ti 1.5 eV too high. So a change in the barrier for electrons between insulators was no better than predicting none.", "caveats": ["By our own rule, a cell is partly crystallised if its cations' strongest Bragg peak is over half a perfect crystal's. Glassy ones have 0.15 to 0.4 of it, and some lie between.", "The hybrid's gaps of these glasses can miss those of real films by about 2 eV either way. Silica's is 9.9 eV against a measured 8.9 (Afanas'ev and Stesmans, 2000), and MgO's barriers on GaN are 2.3 eV for holes and 0.1 for electrons, against a measured 1.2 and 2.8 (Supardan and colleagues, 2019)."], "quench_ps": 13.8, "partly_crystallised": false, "density_g_cm3": 2.598, "optical_permittivity_zz": 2.999, "gap_ev": {"r2scan": 3.872, "hse06": 4.801, "dielectric_dependent_pbe0": 6.303, "dielectric_dependent_pbe0_with_vibrations": 6.181}, "cations": {"Al": {"anions_around": 4.05, "median_bond_angstrom": 1.854}, "Si": {"anions_around": 4.0, "median_bond_angstrom": 1.693}}, "largest_force_left_ev_angstrom": 0.03, "structure_from_learned_potential": {"lattice_angstrom": [[11.654, 0.0, 0.0], [0.0, 11.654, 0.0], [0.0, 0.0, 11.654]], "sites_fractional": [["N", 0.1695, 0.862, 0.2305], ["Si", 0.1494, 0.1702, 0.6019], ["O", 0.8496, 0.1594, 0.6962], ["Si", 0.9572, 0.2355, 0.6471], ["Si", 0.0192, 0.0267, 0.0363], ["Si", 0.4312, 0.0757, 0.208], ["Al", 0.8593, 0.8592, 0.9584], ["N", 0.4642, 0.6402, 0.7317], ["N", 0.6198, 0.8232, 0.6573], ["O", 0.668, 0.6637, 0.4755], ["Si", 0.3631, 0.5014, 0.001], ["Si", 0.3744, 0.6112, 0.622], ["Si", 0.4307, 0.9845, 0.4571], ["Si", 0.7203, 0.7802, 0.7533], ["O", 0.6903, 0.0589, 0.3162], ["O", 0.6137, 0.3728, 0.0963], ["Al", 0.3996, 0.9185, 0.9176], ["O", 0.1736, 0.4428, 0.7532], ["Al", 0.1429, 0.8844, 0.9271], ["O", 0.817, 0.8054, 0.5009], ["O", 0.1201, 0.4493, 0.5356], ["Al", 0.5483, 0.4289, 0.2273], ["Al", 0.0808, 0.0052, 0.7383], ["Si", 0.9161, 0.5805, 0.3253], ["Al", 0.9159, 0.92, 0.5214], ["Si", 0.0935, 0.7807, 0.3346], ["Al", 0.3007, 0.736, 0.4662], ["Si", 0.1842, 0.0078, 0.2293], ["O", 0.1823, 0.0561, 0.3614], ["N", 0.6129, 0.7517, 0.8563], ["O", 0.0286, 0.1921, 0.5295], ["N", 0.9999, 0.5281, 0.0456], ["Al", 0.5553, 0.1212, 0.8274], ["O", 0.3737, 0.7457, 0.1849], ["N", 0.0559, 0.326, 0.9174], ["N", 0.5471, 0.907, 0.4348], ["N", 0.9204, 0.3009, 0.1092], ["Al", 0.6992, 0.2, 0.3533], ["O", 0.087, 0.0687, 0.1515], ["N", 0.0533, 0.8814, 0.4428], ["N", 0.8151, 0.442, 0.967], ["N", 0.9615, 0.4369, 0.3316], ["Si", 0.1736, 0.965, 0.4693], ["Si", 0.1205, 0.5948, 0.0063], ["Si", 0.7948, 0.6705, 0.539], ["Si", 0.4939, 0.5629, 0.8496], ["N", 0.4111, 0.4382, 0.8761], ["Si", 0.622, 0.0105, 0.0502], ["O", 0.6207, 0.5184, 0.8715], ["N", 0.8073, 0.8886, 0.8095], ["N", 0.6853, 0.2483, 0.5059], ["O", 0.5788, 0.4693, 0.5033], ["O", 0.5364, 0.9803, 0.1691], ["O", 0.4178, 0.0756, 0.5637], ["Si", 0.125, 0.201, 0.8721], ["N", 0.2566, 0.2645, 0.6002], ["Si", 0.9179, 0.3299, 0.2506], ["Al", 0.1591, 0.7147, 0.7516], ["Si", 0.577, 0.335, 0.465], ["O", 0.4279, 0.6243, 0.9678], ["N", 0.5582, 0.5787, 0.292], ["N", 0.4054, 0.8785, 0.767], ["N", 0.2789, 0.8669, 0.0035], ["O", 0.6075, 0.6753, 0.1062], ["O", 0.4237, 0.0719, 0.3445], ["Al", 0.8521, 0.5774, 0.0484], ["O", 0.8913, 0.0784, 0.0574], ["O", 0.3382, 0.4775, 0.6173], ["N", 0.074, 0.1841, 0.7313], ["N", 0.8872, 0.5818, 0.4722], ["N", 0.5883, 0.3174, 0.3208], ["O", 0.7014, 0.8114, 0.2712], ["Si", 0.5513, 0.5909, 0.4421], ["N", 0.4281, 0.6493, 0.4907], ["N", 0.0037, 0.8861, 0.0045], ["N", 0.1541, 0.8686, 0.7708], ["Si", 0.1852, 0.3939, 0.8841], ["Al", 0.716, 0.145, 0.6064], ["O", 0.4558, 0.2918, 0.5156], ["N", 0.773, 0.001, 0.5651], ["Al", 0.9738, 0.4484, 0.5026], ["O", 0.8126, 0.7148, 0.9958], ["O", 0.7945, 0.6777, 0.6812], ["N", 0.8371, 0.2153, 0.2781], ["N", 0.5516, 0.2593, 0.9235], ["Si", 0.5142, 0.7832, 0.7479], ["Al", 0.6234, 0.932, 0.301], ["Al", 0.2841, 0.8816, 0.6658], ["O", 0.4209, 0.4894, 0.1325], ["Si", 0.8286, 0.1791, 0.1323], ["Al", 0.669, 0.8828, 0.5264], ["Al", 0.6831, 0.6709, 0.2437], ["Al", 0.6675, 0.4025, 0.947], ["N", 0.6879, 0.145, 0.0807], ["N", 0.5218, 0.0155, 0.9451], ["N", 0.4487, 0.2069, 0.7412], ["Si", 0.5746, 0.238, 0.0668], ["Al", 0.4699, 0.6379, 0.1643], ["O", 0.4653, 0.1943, 0.1424], ["N", 0.2208, 0.4886, 0.9895], ["Si", 0.4116, 0.2921, 0.8536], ["N", 0.0979, 0.0629, 0.913], ["N", 0.2632, 0.2663, 0.8843], ["O", 0.1892, 0.6936, 0.3823], ["O", 0.8134, 0.5893, 0.2178], ["N", 0.2584, 0.7071, 0.6313], ["Al", 0.6649, 0.7572, 0.9977], ["Si", 0.2551, 0.7916, 0.128], ["O", 0.7133, 0.9034, 0.0358], ["O", 0.9194, 0.3629, 0.6167], ["O", 0.9534, 0.9681, 0.6671], ["Si", 0.9511, 0.3937, 0.998], ["O", 0.9896, 0.6959, 0.2912], ["O", 0.1746, 0.6806, 0.0992], ["Si", 0.2181, 0.4091, 0.622], ["Si", 0.8136, 0.0013, 0.7116], ["Si", 0.3965, 0.2083, 0.6055], ["O", 0.1129, 0.6611, 0.8807], ["O", 0.6724, 0.0798, 0.7419], ["O", 0.3047, 0.0426, 0.1659], ["N", 0.308, 0.8951, 0.4843], ["N", 0.1784, 0.0278, 0.6034]]}, "structure_after_r2scan": {"lattice_angstrom": [[11.635, 0.016, 0.063], [0.016, 11.751, -0.148], [0.063, -0.148, 11.513]], "sites_fractional": [["N", 0.1725, 0.8634, 0.2353], ["Si", 0.1463, 0.1697, 0.6031], ["O", 0.848, 0.1682, 0.6944], ["Si", 0.9555, 0.2412, 0.6425], ["Si", 0.0258, 0.0259, 0.0286], ["Si", 0.4306, 0.076, 0.209], ["Al", 0.8575, 0.8645, 0.9597], ["N", 0.4601, 0.6378, 0.7341], ["N", 0.6178, 0.8187, 0.657], ["O", 0.6756, 0.6585, 0.4643], ["Si", 0.3631, 0.4992, 0.0036], ["Si", 0.3748, 0.6072, 0.6196], ["Si", 0.4298, 0.9816, 0.4582], ["Si", 0.7175, 0.7801, 0.7549], ["O", 0.6885, 0.0602, 0.3133], ["O", 0.6154, 0.3729, 0.096], ["Al", 0.3946, 0.9188, 0.9194], ["O", 0.1763, 0.4516, 0.7507], ["Al", 0.139, 0.8362, 0.9294], ["O", 0.8177, 0.805, 0.5037], ["O", 0.1219, 0.4471, 0.5311], ["Al", 0.5489, 0.4274, 0.229], ["Al", 0.0819, 0.0003, 0.7495], ["Si", 0.9202, 0.582, 0.3232], ["Al", 0.9158, 0.9201, 0.5262], ["Si", 0.0959, 0.7805, 0.3367], ["Al", 0.3038, 0.7335, 0.4646], ["Si", 0.1836, 0.0079, 0.2312], ["O", 0.1808, 0.0551, 0.3668], ["N", 0.6098, 0.7514, 0.8592], ["O", 0.0281, 0.1889, 0.5252], ["N", 0.9976, 0.5339, 0.0479], ["Al", 0.5518, 0.1212, 0.8276], ["O", 0.3784, 0.7448, 0.189], ["N", 0.0556, 0.3371, 0.917], ["N", 0.548, 0.906, 0.4347], ["N", 0.9164, 0.3023, 0.1026], ["Al", 0.7019, 0.1997, 0.3522], ["O", 0.088, 0.065, 0.1501], ["N", 0.0537, 0.8798, 0.4483], ["N", 0.8139, 0.4496, 0.9664], ["N", 0.9627, 0.438, 0.3262], ["Si", 0.1732, 0.9643, 0.4741], ["Si", 0.1212, 0.5957, 0.016], ["Si", 0.7975, 0.6711, 0.5381], ["Si", 0.4938, 0.5611, 0.8499], ["N", 0.4101, 0.4384, 0.8747], ["Si", 0.6197, 0.0124, 0.0479], ["O", 0.6201, 0.5146, 0.8663], ["N", 0.8031, 0.8896, 0.8096], ["N", 0.6858, 0.2478, 0.5074], ["O", 0.5797, 0.4699, 0.5066], ["O", 0.5352, 0.9803, 0.1678], ["O", 0.4167, 0.0748, 0.5644], ["Si", 0.1186, 0.2104, 0.8689], ["N", 0.256, 0.2625, 0.5965], ["Si", 0.9157, 0.3301, 0.2464], ["Al", 0.1579, 0.7064, 0.7454], ["Si", 0.5792, 0.3349, 0.4667], ["O", 0.4311, 0.6208, 0.9759], ["N", 0.5579, 0.5762, 0.2906], ["N", 0.4023, 0.8749, 0.7673], ["N", 0.2774, 0.8585, 0.0045], ["O", 0.6128, 0.6717, 0.1077], ["O", 0.4217, 0.068, 0.3464], ["Al", 0.8497, 0.5845, 0.0491], ["O", 0.8944, 0.0757, 0.0523], ["O", 0.34, 0.4746, 0.6094], ["N", 0.0705, 0.2025, 0.7281], ["N", 0.8951, 0.5853, 0.4724], ["N", 0.5928, 0.3178, 0.3206], ["O", 0.7023, 0.8128, 0.2687], ["Si", 0.5543, 0.5879, 0.4416], ["N", 0.4325, 0.6497, 0.4911], ["N", 0.0054, 0.8862, 0.9985], ["N", 0.1497, 0.8593, 0.7696], ["Si", 0.1855, 0.3995, 0.8809], ["Al", 0.7189, 0.1466, 0.6073], ["O", 0.4572, 0.2903, 0.5148], ["N", 0.773, 0.0002, 0.5671], ["Al", 0.9757, 0.4494, 0.4981], ["O", 0.8138, 0.7196, 0.9944], ["O", 0.7918, 0.6761, 0.6818], ["N", 0.8404, 0.2136, 0.275], ["N", 0.5465, 0.2592, 0.9249], ["Si", 0.5116, 0.7798, 0.7493], ["Al", 0.6243, 0.9332, 0.2994], ["Al", 0.2813, 0.8756, 0.6669], ["O", 0.4195, 0.4849, 0.1349], ["Si", 0.8301, 0.1779, 0.1262], ["Al", 0.6684, 0.8833, 0.5283], ["Al", 0.6833, 0.6712, 0.2513], ["Al", 0.6682, 0.405, 0.9466], ["N", 0.6879, 0.1454, 0.0763], ["N", 0.5176, 0.0168, 0.9445], ["N", 0.4492, 0.2071, 0.7396], ["Si", 0.5742, 0.2384, 0.0675], ["Al", 0.4728, 0.635, 0.1598], ["O", 0.4662, 0.194, 0.1466], ["N", 0.2208, 0.4931, 0.9901], ["Si", 0.4096, 0.2928, 0.8533], ["N", 0.091, 0.0749, 0.9046], ["N", 0.2602, 0.2715, 0.8813], ["O", 0.1918, 0.6928, 0.3795], ["O", 0.8147, 0.5919, 0.2195], ["N", 0.2583, 0.7012, 0.6269], ["Al", 0.665, 0.7586, 0.0016], ["Si", 0.26, 0.7914, 0.1335], ["O", 0.7114, 0.9058, 0.0367], ["O", 0.9168, 0.3662, 0.609], ["O", 0.9521, 0.9746, 0.6742], ["Si", 0.9478, 0.4002, 0.9973], ["O", 0.9925, 0.6964, 0.2896], ["O", 0.1752, 0.6819, 0.1093], ["Si", 0.2197, 0.4071, 0.6169], ["Si", 0.8099, 0.0025, 0.7154], ["Si", 0.3959, 0.2078, 0.6033], ["O", 0.1208, 0.6753, 0.8922], ["O", 0.6755, 0.0813, 0.7465], ["O", 0.3044, 0.0428, 0.1659], ["N", 0.3073, 0.8926, 0.4875], ["N", 0.1764, 0.0282, 0.6114]]}, "run_times": ["r²SCAN and HSE06 on the channel's crystal in our DFT code (4 atoms): 11 s on 16 vCPUs (Intel Xeon).", "melt, quench and vibrations of the glass with PET-MAD, 6 runs (122 atoms): 2,355 to 3,455 s each on 4 vCPUs (AMD EPYC).", "r²SCAN relaxation of the glass in our DFT code, 6 runs (122 atoms): 114 to 512 s each on 16 vCPUs (AMD EPYC, Intel Xeon).", "levels of the glass in our DFT code, once with HSE06 and twice with dielectric-dependent PBE0, 6 runs (122 atoms): 150 to 488 s each on 16 vCPUs (AMD EPYC, Intel Xeon).", "melt and quench of the insulator on the channel with PET-MAD, 10 runs (312 atoms): 882 to 1,394 s each on 16 vCPUs (AMD EPYC, Intel Xeon).", "r²SCAN relaxation of the stack in our DFT code, 10 runs (402 atoms): 335 to 996 s each on 16 vCPUs (AMD EPYC, Intel Xeon)."]}